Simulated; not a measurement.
{"formula": "AgTi2S4", "space_group": "C2/m", "property": "plasma frequency and Fermi velocity", "method": {"name": "r²SCAN", "program": "The DFT code and BoltzTraP2 26.3.1", "known_error": "In our tests on 28 metals, its plasma frequencies missed the measured ones by 13% in the median and were mostly too high, most of all in the magnets Fe and FeSn, at 1.7 and 2.6 times the measured."}, "notes": ["BoltzTraP2 interpolated the bands from 434 irreducible k-points. The sums over the Fermi surface are at 300 K, without spin–orbit coupling. The plasma frequency is Drude's, unscreened. All electrons are taken to have one mean free path λ, which isn't calculated. Correlations that make electrons heavier are left out.", "These are the figures of the magnetic order that is given, and can change much with that order."], "caution": "The crystal's structure or ground state is in some doubt; see the notes after the results.", "values": {"plasma_frequency_eV": 2.66, "rms_fermi_velocity_1e5_m_per_s": 3.06, "resistivity_times_mean_free_path_1e-16_ohm_m2": 22.5, "lowest_plasma_frequency_eV": 1.47, "highest_plasma_frequency_eV": 3.14, "resistivity_times_mean_free_path_along_best_axis_1e-16_ohm_m2": 16.6, "resistivity_times_mean_free_path_along_worst_axis_1e-16_ohm_m2": 67.6, "spin_polarisation_of_current_percent": 33}, "structure": {"cell": {"a": 14.133, "b": 3.461, "c": 5.975, "beta": 113.88}, "sites": [["Ag", "2a", 0, 0, 0], ["Ti", "4i", 0.2515, 0, 0.2448], ["S", "4i", 0.1385, 0, 0.8068], ["S", "4i", 0.3585, 0, 0.6853]], "relaxed_in": "r²SCAN", "starting_structure": "a calculated one from the Alexandria database"}, "ground_state": {"method": "r²SCAN", "program": "dft", "energy_above_hull_meV_per_atom": 19, "magnetic_order": "ferromagnetic", "kind_of_order_is_decided_in_this_method": false}, "notes_on_the_results": {"notes": ["The plasma frequency is 3.14 eV along c, 3.04 along b and 1.47 normal to the bc plane, with a root mean square of 2.66.", "The resistivity times λ is 16.6 × 10⁻¹⁶ Ω m² along c, 17.1 along b and 67.6 normal to the bc plane, with a harmonic mean of 22.5.", "The mean plasma frequency is 2.17 eV for the majority spin and 1.54 eV for the minority spin, which add in squares. In these sums the two spins have 0.38 and 0.17 states per eV and atom, with root-mean-square velocities of 3.02 and 3.16 × 10⁵ m/s. With one relaxation time, the current's spin polarisation is 33%, in favour of the majority spin.", "The remaining notes are on the crystal's structure and ground state.", "The magnetic order is undecided, since the lowest states are too close to rank with confidence. DFT often gives a metal weak moments that the real one lacks, so this one's may not be real."]}, "run_times": {"this_property": ["r²SCAN single point with band energies, 3 runs (7 atoms, 784 k-points, spin-polarised): from 21 s (bands at 162 k-points) to 23 s (bands at 320 k-points) on 16 vCPUs (AMD EPYC), summing to 65 s.", "BoltzTraP2, band interpolation and Boltzmann transport, 2 runs (7 atoms, 7 bands): 4 s (162 irreducible k-points) and 5 s (434 irreducible k-points) on 4 vCPUs (AMD EPYC).", "Together these used 18 vCPU-minutes."]}}